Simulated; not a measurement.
{"material": "amorphous Co₇₇B₂₃", "nominal_atomic_percent": {"B": 23.0, "Co": 77.0}, "how_its_cells_were_made": "The learned potential PET-OMat-S 1.0 cooled 4 melts of about 100 atoms (starting temperature 2400 to 2600 K) at 66 to 72 K/ps, with its pressure corrected to DFT's, to 45% of their starting temperature, and then to 300 K in a few ps. VASP, in r²SCAN at one k-point, with collinear spin from a ferromagnetic start, then relaxed each glass's atoms and volume at 0 K. So fast a quench leaves more disorder than a real glass has, and the composition may really crystallise or unmix.", "cell": "Number 3 of 4. One cell's values scatter about the glass's.", "atoms_in_the_cell": {"B": 23, "Co": 77}, "structure": {"method": "A learned potential's quench, relaxed in r²SCAN by VASP.", "cubic_cell_side_angstrom": 9.859, "positions_angstrom": {"B": [[0.81, 3.66, 2.29], [7.4, 4.32, 9.36], [3.91, 0.03, 6.3], [6.25, 8.39, 9.1], [1.55, 0.32, 3.08], [4.45, 6.51, 5.92], [8.48, 0.5, 0.29], [2.26, 6.08, 3.68], [3.62, 2.5, 1.3], [5.67, 0.4, 2.59], [0.89, 7.36, 1.22], [6.53, 7.26, 2.2], [2.93, 1.47, 5.93], [3.77, 5.53, 0.69], [9.77, 2.13, 8.21], [8.92, 8.0, 4.55], [7.59, 5.61, 4.63], [7.57, 2.69, 2.87], [3.61, 8.76, 1.28], [2.9, 8.89, 3.07], [6.79, 2.8, 5.75], [4.67, 3.93, 1.12], [6.55, 8.79, 7.33]], "Co": [[9.06, 4.03, 3.59], [1.03, 7.68, 8.27], [5.47, 7.01, 7.73], [8.89, 7.63, 2.41], [5.99, 0.93, 6.47], [0.36, 3.64, 6.07], [6.57, 3.98, 4.02], [9.18, 4.09, 8.23], [2.05, 6.0, 5.88], [9.64, 9.84, 4.36], [9.61, 6.12, 4.64], [5.15, 9.84, 0.52], [7.18, 8.84, 3.73], [8.97, 4.53, 1.0], [4.09, 4.61, 7.22], [3.36, 6.31, 8.61], [4.68, 9.42, 8.08], [7.59, 7.19, 5.9], [2.83, 4.28, 2.07], [3.15, 7.93, 6.77], [9.43, 9.86, 7.95], [2.16, 0.1, 7.54], [3.63, 0.66, 2.23], [0.65, 0.95, 9.72], [8.0, 9.57, 6.03], [5.93, 5.14, 6.04], [5.87, 6.64, 4.17], [1.67, 9.21, 1.37], [8.18, 1.99, 7.06], [3.97, 4.99, 4.39], [3.09, 2.41, 3.84], [0.56, 1.27, 6.21], [0.55, 8.28, 6.07], [6.27, 3.27, 7.72], [5.41, 2.34, 9.77], [7.24, 6.39, 0.38], [2.2, 9.73, 4.96], [5.23, 5.62, 2.13], [2.9, 8.51, 9.28], [0.81, 2.07, 3.93], [9.46, 6.23, 9.43], [9.6, 6.13, 6.99], [8.14, 2.43, 9.51], [1.58, 4.88, 7.88], [7.73, 5.71, 2.68], [4.97, 8.41, 2.69], [1.14, 7.92, 3.57], [0.67, 5.74, 2.39], [2.64, 3.41, 5.98], [4.53, 0.37, 4.4], [4.91, 7.36, 0.4], [6.63, 1.33, 4.12], [9.51, 8.56, 0.2], [4.14, 2.0, 7.61], [7.01, 1.34, 1.51], [6.96, 0.49, 8.73], [8.1, 4.33, 6.03], [1.72, 5.66, 0.25], [3.51, 7.51, 4.42], [3.09, 1.13, 9.65], [5.16, 2.55, 2.65], [2.86, 6.98, 1.95], [6.75, 3.86, 1.38], [7.19, 8.8, 1.03], [8.56, 2.13, 4.79], [1.53, 4.33, 4.15], [9.3, 0.11, 2.14], [3.28, 3.71, 9.4], [4.86, 2.82, 5.35], [7.38, 5.63, 7.88], [5.41, 8.47, 5.72], [8.11, 7.88, 8.26], [1.75, 1.95, 1.74], [1.83, 2.46, 7.96], [5.44, 5.0, 9.38], [9.21, 2.34, 1.77], [0.95, 3.39, 0.05]]}}, "density": {"method": "The volume that VASP's r²SCAN gave after the learned potential's quench.", "known_error": "Against 31 measured amorphous metals it was 3% high on average, and its root-mean-square error in a change was 9%.", "g_per_cm3": 8.29}}